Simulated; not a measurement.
{"formula": "MgZrN2", "space_group": "I4_1/amd", "property": "refractive index and optical absorption", "method": {"name": "r²SCAN by independent particles, moved to HSE06's gap, without excitons, local fields, phonons or spin–orbit coupling", "program": "dft", "known_error": "In our tests on 54 crystals with direct gaps over 1.2 eV, it missed the refractive index measured below the gap by 3% on average, while Abbe numbers were about a quarter too high, and absorption near the edge was often only half the measured."}, "notes": ["The onsets share the error of HSE06's gap. In our tests on 150 semiconductors to which it gave 1 to 4 eV, HSE06 missed the measured gap by 0.3 eV on average, and was up to about 1 eV too narrow in ionic ones."], "caution": "Some of these results are doubtful; see the notes after them.", "values": {"refractive_index_at_long_wavelengths": 2.71, "electronic_permittivity": 7.36, "refractive_index_at_589_nm": 2.93, "refractive_index_at_589_nm_by_polarisation": {"across c": 2.96, "along c": 2.87}, "birefringence_at_long_wavelengths": 0.045, "birefringence_at_589_nm": 0.089, "abbe_number": null, "onset_of_direct_absorption_at_1_per_μm_eV": 2.62, "onset_above_band_gap_eV": 1.02, "onset_of_direct_absorption_at_10_per_μm_eV": 3.29, "direct_absorption_at_589_nm_per_μm": 0.04, "efficiency_of_an_ideal_solar_cell_0.5_μm_thick_by_direct_absorption_percent": 6.4}, "structure": {"origin_choice": 2, "cell": {"a": 4.457, "c": 9.209}, "sites": [["Mg", "4a", 0, 0.75, 0.125], ["Zr", "4b", 0, 0.25, 0.375], ["N", "8e", 0, 0.25, 0.1347]], "relaxed_in": "r²SCAN", "starting_structure": "a calculated one from the Materials Project"}, "ground_state": {"method": "r²SCAN", "program": "dft", "energy_above_hull_meV_per_atom": 0, "magnetic_order": "none"}, "notes_on_the_results": {"notes": ["Every transition is moved up by 0.59 eV, which makes the least direct gap 1.60 eV, as in HSE06. That is also its band gap.", "The transition across r²SCAN's least direct gap, at Γ, is forbidden or nearly so: its Kane energy 2|p|²/m is under 0.01 eV. The first transition at that point whose mean Kane energy is 1 eV or more lies 1.00 eV higher.", "Direct absorption that is under 1 per μm, but can still matter in a thick piece, begins at the least direct gap of 1.60 eV.", "Some polarisation reaches 1 per μm at 2.60 eV, and at 2.78 eV all of them do, a spread of 0.18 eV. By axis, it is first reached at 2.60 eV across c and 2.78 eV along c.", "Up to 9 eV, the mean ε₂, smoothed, has peaks of 10 at 3.9 eV, 8.4 at 7.4 eV and 7.6 at 8.4 eV.", "Light of 589 nm lies above the direct gap, so the index there is the real part of a complex one, which we haven't tested and which can change fast with the wavelength. The mean index rises by 0.2475 from 656 to 486 nm, for an Abbe number of 7.8, which doesn't count, since the crystal absorbs at or near those wavelengths.", "Sunlight (AM1.5G) offers 25.6 mA/cm² above the band gap of 1.60 eV, of which a film 500 nm thick on a mirror, with no reflection at its front, absorbs 5.5. With only the radiative loss of a perfect absorber with that gap, a film's efficiency would be 6.4%.", "The remaining notes are on the crystal's structure and ground state.", "At its size, the gap in r²SCAN is typically 20 to 40% too narrow, by our tests, and can be under half the real one."]}, "run_times": {"this_property": ["HSE06 single point (8 atoms, 147 k-points): 9.2 min on 16 vCPUs (AMD EPYC).", "r²SCAN single point with independent-particle optics, 2 runs (8 atoms, 200 k-points): 9 s (1 k-point for the optics, 21 empty bands) and 2.5 min (32 empty bands) on 4 vCPUs (Intel Xeon).", "Together these used 2.6 vCPU-hours."]}}